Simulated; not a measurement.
{"what": "The least recoil energy that knocks SiF off a surface, as in sputtering and in the ion step of plasma atomic layer etching", "surface": "Si₀.₅Ge₀.₅(100)-(2×1), with one H on each dimer atom, then modified (H replaced by F: 4 in the cell, or 3.3 per nm²)", "kick": "It's given to the group SiF, led by its Si, along the outward normal. All its atoms get the same velocity, whereas a real collision usually hits one. Of a recoil of the Si alone, only 60% would be the motion of the group as a whole, so its threshold could be quite different.", "series": "Other records change the material, its ending, the modifier, its coverage, the kicked atoms or the angle.", "method": "Born–Oppenheimer molecular dynamics in plane-wave PAW DFT, with r²SCAN in VASP, a cutoff of 400 eV and no dipole correction. It has a shifted 2×2 mesh, Gaussian smearing of 0.08 eV, whose free energy it follows, and the PAW files F, Ge, H and Si.", "search": "The kicked atoms are given one common velocity, and the rest start still, at 0 K. Velocity Verlet moves them on VASP's forces, with no thermostat and a time step that keeps each move under about 0.1 Å. As bonds stretch, the electrons are solved again from spin-polarised starts, and a lower state is taken. A trial near the threshold then goes back to about where that state became the lower. The energy that it still gains is added to the outward motion of the kicked atoms and their ligands. A trial ends once the leading atom has turned back, or has come clear, with whatever it carries, by 2.5 Å more than the covalent radii's sum and at least 4 Å, or by 0.8 Å less once it's over the whole slab and pulled by under 0.2 eV/Å. One that does neither in 1.6 ps or 700 steps, or that nears the slab's next image, counts as not leaving. One that is clear counts as leaving if it has energy to spare. That is its kinetic energy along the normal, less the binding that remains and the numerical drift of the total energy, of which a hot molecule, or one with atoms that weren't kicked, is charged only its rise's share. The binding comes from the slab and the fragment calculated apart, each neutral and as it stands. Kicks are tried until one that takes it off and one that doesn't lie within 6%. That assumes that a stronger kick never does less, which can fail where the atom runs into others or can take them with it. Where that seemed likely, a weaker kick was tried too.", "limits": "This is one site and one direction, and counts only the first flight. What leaves is taken to be neutral, and the electrons stay in their lowest state that was found. Their total spin is free to change, which a real flight may be too quick for, and would then cost more. There are no vibrations, which would spread the threshold, and no spin–orbit coupling, which would lower it for a heavy open-shell atom. It isn't the ion energy at which sputtering begins, since an ion passes on only part of its energy, and that has to be turned outwards.", "check_against_measurements": "Three thresholds in r²SCAN were checked against electron-beam damage. A threshold's largest part is the energy to free an atom, which was checked by 24 elements' cohesive energies, without zero-point or spin–orbit terms. In r²SCAN those are a mean of 0.36 eV (6%) off, and the differences between elements 0.51 eV (25%), of which 94% have the right sign. The three thresholds meet the marks that were set beforehand, and those differences miss theirs, of 20%. Neither check has a surface of this sort, so it's unchecked.", "slab": "F₄Ge₂₈H₂₀Si₂₈, over 122 Å². The slab was cut from the bulk crystal, with 7 atomic layers and an H-capped back. The lowest 2 layers and their H are held. Of the surface before its modification: The alloy is one random arrangement, with each layer half Ge and every dimer Si–Ge, whereas Ge gathers at a real face. The modified layer is the lowest, in r²SCAN+rVV10 in our DFT code, of those that learned potentials proposed after 4,954 trial structures. A plasma leaves a layer that is less ordered, and often thicker. Its lattice is r²SCAN+rVV10's, from our DFT code. Its free atoms were relaxed in r²SCAN in VASP, to a largest force of 0.04 eV/Å.", "threshold_in_r²SCAN": {"eV": 7.31, "between_eV": [7.111, 7.502], "found": "as the middle of those two kicks, to within 2.7%", "the_Si_leaves_just_above_it_as": "SiF", "ratio_to_the_frozen_removal_energy": 1.25, "note": "After a kick of 7.111 eV, SiF turns back, with any bonds to the slab stretched far or broken. It then still has 0.8 eV of sideways motion, and wasn't followed further, so it might bounce off, and a kick under this threshold remove it in the end."}, "the_kicked_atoms": {"about": "In r²SCAN, before the kick. Bonds are judged by distance, up to 1.25 times the covalent radii's sum, but none is counted between a compound's cations, and only one for an H on a non-metal. Bader's charges scatter by about 0.1 e between like atoms, and divide a bond between the host's own atoms unreliably.", "kicked_mass_Da": 47.1, "depth_of_the_Si_under_the_highest_atom_Å": 1.52, "bonds_to_the_rest_Å": {"Si–Ge": [2.39, 2.4, 2.45]}, "bonds_within_the_group_Å": {"Si–F": [1.62]}, "Bader_charges_e": {"the_kicked_Si": 1.11, "the_whole_group": 0.25, "mean_of_the_atoms_that_hold_it": {"Ge": -0.13}}, "the_slab's_gap_on_these_k_points_eV": 1.51}, "frozen_removal_energy": {"about": "The energy to take the kicked atoms far away with every atom frozen, theirs and the slab's, as single points on the r²SCAN structure. The slab and the free atoms are each neutral, and each the lowest that a few starting spins led to. The other methods start from r²SCAN's electronic states, and only rVV10 has long-range dispersion. Nothing relaxes, so it's more than a desorption energy.", "eV": {"r²SCAN": 5.85, "r²SCAN+rVV10": 6.02, "PBEsol": 5.8, "RPBE": 4.96, "HSE06": 5.91}, "the_methods": "agree that it costs energy", "spread_eV": 1.06, "spread_%_of_r²SCAN's": 18.2, "moments_in_r²SCAN_μB": {"free SiF": 1, "the slab that is left": 1.0}}, "trials_in_r²SCAN": [{"kick_eV": 7.111, "outcome": "the Si turned back, while still moving fast sideways", "after_fs": 231, "steps_calculated": 154, "highest_rise_of_the_group's_centre_Å": 4.07, "gained_by_changes_of_spin_state_eV": 0.08, "drift_of_the_total_energy_%_of_the_kick": 0.8}, {"kick_eV": 7.502, "outcome": "SiF leaves", "after_fs": 190, "steps_calculated": 127, "highest_rise_of_the_group's_centre_Å": 4.85, "kinetic_energy_along_the_normal_eV": 0.45, "binding_that_remains_eV": 0.23, "spare_eV": 0.14, "gained_by_changes_of_spin_state_eV": 0.09, "drift_of_the_total_energy_%_of_the_kick": 1.0}, {"kick_eV": 8.494, "outcome": "SiF leaves", "after_fs": 121, "steps_calculated": 81, "highest_rise_of_the_group's_centre_Å": 4.42, "kinetic_energy_along_the_normal_eV": 1.8, "binding_that_remains_eV": 0.25, "spare_eV": 1.5, "gained_by_changes_of_spin_state_eV": 0.07, "drift_of_the_total_energy_%_of_the_kick": 0.5}], "the_slowest_flight_that_left": {"about": "In r²SCAN, after the kick of 7.502 eV. The rise, the kinetic energy and the pull are along the normal, for the centre of mass of the kicked atoms with any ligands that hung on them, less any that have broken away. Their moment is that within the PAW spheres, which hold only part of it.", "columns": ["fs", "rise_Å", "kinetic_energy_eV", "the_cell's_potential_energy_eV", "pull_back_eV_per_Å", "moment_μB"], "rows": [[10.3, 0.56, 6.42, 1.07, 3.41, 0.0], [20.8, 1.05, 4.46, 2.87, 4.18, 0.0], [32.8, 1.51, 3.0, 4.2, 2.05, 0.0], [47.8, 2.0, 2.33, 4.72, 1.04, 0.03], [65.8, 2.53, 1.83, 4.94, 1.05, 0.0], [85.3, 3.02, 1.34, 5.32, 0.94, 0.0], [107.8, 3.51, 0.98, 5.7, 0.58, 0.17], [134.8, 4.01, 0.72, 5.99, 0.44, 0.21], [166.3, 4.51, 0.54, 6.13, 0.31, 0.23]], "hardest_pull_eV_per_Å": 4.18, "at_a_rise_of_Å": 1.05, "as_SiF_comes_clear": {"angle_from_the_normal_deg": 44, "kinetic_energy_of_its_sideways_motion_eV": 0.43, "kinetic_energy_of_its_rotation_and_vibration_eV": 0.01, "kinetic_energy_of_the_slab_eV": 0.48, "largest_move_of_an_atom_of_the_slab_Å": 1.35}}, "tests_of_the_method": {"The frozen removal energy in r²SCAN on a Γ-centred 3×3 mesh": {"eV": 5.84, "difference_eV": -0.01, "difference_%": -0.1}, "The frozen removal energy in r²SCAN with harder or semicore PAW files at 600 eV": {"eV": 5.87, "difference_eV": 0.02, "difference_%": 0.3}}, "structure": {"about": "In Å, with atoms counted from 0.", "cell": [[11.067, 0.0, 0.0], [0.0, 11.067, 0.0], [0.0, 0.0, 24.6]], "symbols": ["Si", "Si", "Ge", "Si", "Ge", "Si", "Ge", "Ge", "Ge", "Si", "Ge", "Si", "Si", "Si", "Ge", "Ge", "H", "H", "H", "H", "H", "H", "H", "H", "H", "H", "H", "H", "H", "H", "H", "H", "Si", "Ge", "Ge", "Si", "Ge", "Si", "Si", "Ge", "Si", "Ge", "Si", "Ge", "Si", "Ge", "Ge", "Si", "Ge", "Si", "Si", "Ge", "Si", "Ge", "Ge", "Si", "Ge", "Si", "Si", "Ge", "Ge", "Ge", "Si", "Si", "Si", "Ge", "Si", "Ge", "Si", "Ge", "Si", "Ge", "H", "H", "H", "F", "F", "F", "F", "H"], "positions": [[8.3, 5.533, 2.959], [0.0, 8.3, 2.959], [8.3, 0.0, 2.959], [0.0, 2.767, 2.959], [2.767, 5.533, 2.959], [5.533, 8.3, 2.959], [2.767, 0.0, 2.959], [5.533, 2.767, 2.959], [9.683, 4.15, 4.343], [1.383, 6.917, 4.343], [9.683, 9.683, 4.343], [1.383, 1.383, 4.343], [4.15, 4.15, 4.343], [6.917, 6.917, 4.343], [4.15, 9.683, 4.343], [6.917, 1.383, 4.343], [7.483, 4.721, 2.046], [9.133, 6.326, 2.044], [0.831, 9.102, 2.049], [10.237, 7.505, 2.044], [7.467, 10.225, 2.018], [9.121, 0.841, 2.006], [10.257, 1.954, 2.036], [0.807, 3.582, 2.037], [3.584, 6.371, 2.0], [1.93, 4.685, 2.029], [6.342, 9.119, 2.042], [4.724, 7.488, 2.036], [1.928, 10.234, 2.017], [3.598, 0.842, 2.015], [6.372, 3.599, 2.017], [4.704, 1.916, 2.021], [0.053, 5.515, 5.701], [2.755, 8.277, 5.744], [11.069, 0.042, 5.765], [2.719, 2.811, 5.669], [5.538, 5.529, 5.723], [8.257, 8.3, 5.684], [5.546, 11.05, 5.718], [8.336, 2.739, 5.789], [1.363, 4.126, 7.128], [4.165, 6.914, 7.22], [1.404, 9.702, 7.068], [4.11, 1.391, 6.991], [6.94, 4.16, 7.07], [9.664, 6.902, 6.991], [6.906, 9.665, 7.167], [9.719, 1.397, 7.229], [2.727, 5.486, 8.61], [5.537, 8.303, 8.638], [2.77, 11.058, 8.373], [5.536, 2.775, 8.387], [8.279, 5.544, 8.372], [11.055, 8.325, 8.382], [8.341, 11.06, 8.635], [0.038, 2.763, 8.571], [4.21, 4.082, 9.97], [6.985, 6.851, 9.849], [4.088, 9.761, 9.841], [6.842, 1.43, 9.957], [9.639, 4.224, 9.863], [1.307, 6.983, 9.946], [9.766, 9.614, 9.929], [1.454, 1.301, 9.823], [6.074, 5.077, 11.111], [8.786, 7.79, 11.143], [4.983, 0.454, 11.105], [7.787, 3.318, 11.187], [10.521, 6.057, 11.13], [2.279, 8.876, 11.145], [0.519, 10.591, 11.055], [3.244, 2.18, 11.168], [8.188, 2.986, 12.637], [2.826, 2.514, 12.612], [8.37, 8.149, 12.58], [5.729, 5.539, 12.624], [0.17, 11.065, 12.562], [10.868, 5.638, 12.653], [5.337, -0.009, 12.615], [2.667, 8.54, 12.598]], "held_atoms": [0, 1, 2, 3, 4, 5, 6, 7, 8, 9, 10, 11, 12, 13, 14, 15, 16, 17, 18, 19, 20, 21, 22, 23, 24, 25, 26, 27, 28, 29, 30, 31], "kicked_atoms": [68, 77], "direction_of_the_kick": [0, 0, 1], "moves_of_over_0.2_Å_by_the_end_of_the_trial_at_7.502_eV": {"Si 52": [0.12, 0.13, 0.26], "Ge 53": [-0.1, -0.11, 0.22], "Si 57": [0.09, 0.12, 0.32], "Ge 60": [0.41, 0.27, 0.13], "Ge 61": [-0.32, -0.44, 0.16], "Si 62": [-0.07, -0.09, 0.32], "Ge 65": [-0.27, 0.31, 0.72], "Ge 67": [0.24, 0.14, 0.05], "Si 68": [-0.41, 0.59, 5.04], "Ge 69": [-0.22, -0.28, 0.06], "H 74": [-0.89, 1.0, -0.2], "F 77": [-1.71, 1.87, 4.57], "H 79": [-0.15, -0.17, 0.07]}}, "run_times": ["r²SCAN relaxation in VASP (80 atoms): 419 s on 32 vCPUs (Intel Xeon).", "single point in VASP (r²SCAN), 8 runs (78 to 80 atoms): 68 to 2,280 s each on 32 vCPUs (AMD EPYC, Intel Xeon).", "single points of a free atom or molecule in VASP, in several spin states (r²SCAN), 4 runs (2 atoms): 38 to 104 s each on 16 vCPUs (AMD EPYC, Intel Xeon).", "a leg of a r²SCAN trajectory in VASP, 8 runs (80 atoms): 2,470 to 4,633 s each on 32 vCPUs (AMD EPYC).", "single points in VASP (r²SCAN, r²SCAN+rVV10, PBEsol, RPBE), 2 runs (78 to 80 atoms): 138 to 541 s each on 32 vCPUs (AMD EPYC, Intel Xeon).", "single points of a free atom or molecule in VASP, in several spin states (r²SCAN, r²SCAN+rVV10, PBEsol, RPBE) (2 atoms): 75 s on 16 vCPUs (AMD EPYC).", "r²SCAN single point in VASP, with Bader's charges by critic2 (80 atoms): 82 s on 32 vCPUs (Intel Xeon).", "single points in VASP (r²SCAN, HSE06), 2 runs (78 to 80 atoms): 766 to 2,431 s each on 32 vCPUs (AMD EPYC).", "single points of a free atom or molecule in VASP, in several spin states (r²SCAN, HSE06) (2 atoms): 57 s on 16 vCPUs (AMD EPYC)."]}